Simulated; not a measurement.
{"formula": "La2Ni3AlSi4", "space_group": "P-4m2", "property": "relaxed structure and formation energy", "method": {"name": "r²SCAN", "program": "dft", "known_error": "On alloys and other crystals with few anions or none in our tests, it missed measured formation enthalpies by 0.05 eV per atom and volumes by 1.5% on average. Its competing phases and elements may have used any of our builds. Put on one zero, their energies agreed within 0.13 meV per atom in nine of ten, but about one magnetic run in fifty ended in another state."}, "notes": ["A learned potential took the relaxation's first steps, and DFT finished it. No distortion of lower symmetry was looked for, except any that an order of spins or orbitals brings, so the crystal may be unstable against one.", "The hull is built from a list of measured and predicted phases of these elements, in the same method. Most of those were relaxed by a learned potential and then loosely by DFT, which in a few left the potential's cell as it was.", "In our tests the cohesive energies of 22 transition metals missed by 0.4 eV per atom on average, and a compound carries its elements' errors in proportion.", "The states at the Fermi level are averaged over about 0.1 eV.", "A label such as Ni1 counts that element's sites, in the structure's order.", "The formation energy is relative to double hcp La, ferromagnetic fcc Ni, fcc Al and diamond Si.", "Our list of phases has no other structure of this formula, so none was compared."], "values": {"formation_energy_eV_per_atom": -0.766, "energy_above_hull_meV_per_atom": 35, "cohesive_energy_eV_per_atom": 5.17, "band_gap_eV": 0.0, "states_at_fermi_level_per_eV_per_atom": 0.39, "unenhanced_sommerfeld_coefficient_mJ_per_K2_per_mol_of_atoms": 0.92, "density_g_per_cm3": 5.91, "volume_Å3_per_atom": 16.66, "magnetic_order": "none", "dimensions_of_bonding": 3, "is_polar": false, "nearest_neighbours_Å": {"Ni–Si": 2.35, "Al–Si": 2.5, "La–Si": 3.11}, "neighbours": {"La": "8 Si (4 at 3.11 and 4 at 3.15 Å), 6 Ni (4 at 3.14 and 2 at 3.31 Å) and 2 Al at 3.31 Å", "Ni1": "4 Si at 2.50 Å, 4 Al at 2.88 Å and 4 La at 3.31 Å", "Ni2": "5 Si (4 at 2.35 and 1 at 2.41 Å) and 4 La at 3.14 Å", "Al": "4 Si at 2.50 Å, 4 Ni at 2.88 Å and 4 La at 3.31 Å", "Si1 and Si2": "4 Ni at 2.35 Å, 4 Si at 2.88 Å and 4 La at 3.15 Å", "Si3": "3 Ni (1 at 2.41 and 2 at 2.50 Å), 2 Al at 2.50 Å and 4 La at 3.11 Å"}, "shortest_distances_of_other_pairs_Å": {"Ni–Ni": 3.7}, "lowest_mixture_of_other_formulas": [{"formula": "LaNiSi2", "space_group": "Cmcm", "share_of_atoms": 0.8, "formation_energy_eV_per_atom": -0.832, "structure_is_from": "the Materials Project"}, {"formula": "NiAl", "space_group": "Pm-3m", "share_of_atoms": 0.2, "formation_energy_eV_per_atom": -0.676, "structure_is_from": "the Materials Project"}], "energy_above_that_mixture_meV_per_atom": 35}, "structure": {"cell": {"a": 4.079, "c": 10.015}, "sites": [["La", "2g", 0, 0.5, 0.2605], ["Ni", "1a", 0, 0, 0], ["Ni", "2g", 0, 0.5, 0.6159], ["Al", "1b", 0.5, 0.5, 0], ["Si", "1c", 0.5, 0.5, 0.5], ["Si", "1d", 0, 0, 0.5], ["Si", "2g", 0, 0.5, 0.8564]], "relaxed_in": "r²SCAN", "before_relaxation": {"source": "a calculated one from the Alexandria database", "space_group": "P-4m2", "cell": {"a": 4.091, "c": 10.039}, "sites": [["La", "2g", 0, 0.5, 0.2599], ["Ni", "1a", 0, 0, 0], ["Ni", "2g", 0, 0.5, 0.6169], ["Al", "1b", 0.5, 0.5, 0], ["Si", "1c", 0.5, 0.5, 0.5], ["Si", "1d", 0, 0, 0.5], ["Si", "2g", 0, 0.5, 0.8556]]}}, "notes_on_the_results": {"notes": ["No lower state came from starting with parallel or opposed spins."]}, "run_times": {"relaxation_and_ground_state": ["The learned potential PET-OMat, first guess at the structure, which DFT may not use (10 atoms): 9 s on 4 vCPUs (AMD EPYC).", "r²SCAN single point, 11 runs: from 11 s (10 atoms, 196 k-points, light settings) to 30 s (20 atoms, 98 k-points, spin-polarised, light settings) on 4 vCPUs (AMD EPYC), summing to 3.7 min.", "r²SCAN single point (20 atoms, 108 k-points, spin-polarised, light settings): 17 s on 16 vCPUs (AMD EPYC).", "r²SCAN relaxation (10 atoms, 256 k-points, 5 steps): 12 s on 16 vCPUs (AMD EPYC).", "r²SCAN single point with band energies (10 atoms, 256 k-points, bands at 148 k-points): 9 s on 16 vCPUs (AMD EPYC).", "Together these used 26 vCPU-minutes."]}}